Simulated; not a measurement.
{"formula": "Cr2NiPt6", "space_group": "Fmmm", "property": "magnetocrystalline anisotropy and orbital moments", "method": {"name": "r²SCAN with spin–orbit coupling, in the projected form, by second variation, summed by tetrahedra", "program": "dft", "known_error": "On 20 ferromagnetic metals in our tests, given their measured structures and orders, it had the measured easy direction for 16 and the anisotropy constant within a factor of two for 10, but another order can reverse its sign. r²SCAN has no unique form for spins that can tilt. On 60 random magnets with small cells, in the DFT code but with smearing, older PAW data and coarser k-meshes, the spin–orbit part in its multicollinear form, which we trust less, differed from the projected form's by a median of 21%, and had the other sign for 6. In the projected form, second variation came within 10% of self-consistent runs for 56 of the 58 of those that had both."}, "notes": ["The anisotropy is for 0 K, and includes the dipolar energy. We haven't tested the orbital moments against measurements.", "An element's sites are numbered as they come in the structure.", "The remaining notes are on the crystal's structure and ground state.", "r²SCAN puts the magnetic metals Cr, Fe and Co too low in energy beside many of their compounds, so one that has been made can seem unstable, most of all where that element is among its competing phases.", "r²SCAN can give a metal moments that are too large, or that the real one lacks, and can choose the wrong order."], "caution": "Some of these results are doubtful; see the notes after them.", "structure": {"cell": {"a": 3.875, "b": 11.458, "c": 11.611}, "sites": [["Cr", "8i", 0, 0, 0.3341], ["Ni", "4a", 0, 0, 0], ["Pt", "8h", 0, 0.3422, 0], ["Pt", "16m", 0, 0.1574, 0.1665]], "relaxed_in": "r²SCAN", "starting_structure": "a calculated one from the Alexandria database"}, "values": {"anisotropy_constant_MJ_per_m3": 0.29, "anisotropy_energy_meV_per_magnetic_atom": 0.077, "easy_axis": "c", "hard_axis": "a", "direction_is_clear_of_the_k_point_error": false, "orbital_moments_μB": {"spins along c": {"Cr": 0.113, "Ni": -0.006, "Pt1": -0.003, "Pt2": -0.014}, "spins along b": {"Cr": 0.041, "Ni": 0.021, "Pt1": -0.005, "Pt2": 0.006}}}, "ground_state": {"method": "r²SCAN", "program": "dft", "energy_above_hull_meV_per_atom": 3, "magnetic_order": "antiferromagnetic"}, "notes_on_the_results": {"notes": ["In the calculated order, spins are parallel out to 2.73 Å, and opposed in all of the Cr–Cr pairs at 2.75 Å and in none at 3.85 Å. The real crystal's pattern can be another.", "Spin–orbit coupling is added to the collinear state by second variation. In r²SCAN the spin moments within atomic spheres are Cr ±2.78, Ni ±0.99, Pt1 ±0.07, Pt2 ±0.03 μB. The magnetic atoms are taken to be those of Cr and Ni.", "The easiest direction comes out as c. Spins along b cost 0.077 meV per magnetic atom more, and along a, the hardest, 0.396. The barrier between the first two is K = 0.286 MJ/m³, to within about 0.193 from the k-points and how they are summed. K is too near its error, so which direction is easier isn't settled.", "In meV per magnetic atom, the energy along b less that along c is made of +0.200 from spin–orbit coupling in second variation with smearing, −0.101 from removing the smearing and −0.022 from the dipolar fields between the atoms (without a sample's shape). Half the change in each element's spin–orbit energy is Cr −0.406, Ni −0.143, Pt +1.011. That splits what two elements cause together equally between them, and would add up to the first part if second order were exact. Here the shares add up to +0.462, which is far from it, so they are at best a rough guide to which element causes the anisotropy.", "Orbital moments are means over a site's atoms, projected on orthogonalised (Löwdin) atomic orbitals, in second variation, and positive where parallel to the atom's spin.", "The elements' parts add up to far more than the first part, as second order isn't enough, so second variation may be far off a self-consistent result.", "The dipolar part is summed over the spin density of the run without spin–orbit coupling. It leaves out each atom's field on itself, taking an atom to be all the points that lie nearest to it. With touching spheres as the atoms, it would be −0.021 meV per magnetic atom, in place of −0.022.", "In its projected form, r²SCAN sees the spin density only along the direction that is being tested, so a tilt of the spins away from that direction has no exchange field.", "By the DFT code's own check, second variation's spin–orbit part may be off even in sign, through terms of higher order in the coupling or too coarse a k-mesh.", "The finest k-mesh has 5,184 points. The directions' energies are summed on it by tetrahedra, which have no smearing but converge more slowly with the k-mesh. The density, the spin and orbital moments and the elements' shares have a Gaussian smearing of 0.1 eV. The PAW data and the cutoff, of 627 eV, are the defaults of the DFT code."]}, "run_times": {"this_property": ["r²SCAN single point (18 atoms, 192 k-points, spin-polarised): 48 s on 16 vCPUs (Intel Xeon).", "NumPy and SciPy, dipolar sum over the spin density: 9 s on 16 vCPUs (Intel Xeon).", "r²SCAN single point with force-theorem magnetic anisotropy, continued from the converged state, 3 runs (18 atoms, 192 k-points, spin-polarised): from 3.5 min to 28 min (5,184-point k-mesh for the non-self-consistent bands) on 16 vCPUs (Intel Xeon), summing to 46 min.", "Together these used 13 vCPU-hours."]}}